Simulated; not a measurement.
{"formula": "BaGaGe", "space_group": "P-6m2", "property": "optical response and colour of a metal", "method": {"name": "r²SCAN", "program": "dft", "known_error": "In our tests on 21 metals, its reflectance near 633 nm missed the measured one by 4 percentage points in the median, but by 19 to 28 in copper, TiN and AuAl₂, and in an earlier test by 38 in VN."}, "notes": ["The spectrum is that of independent particles, without local fields or spin–orbit coupling. The free electrons' damping isn't calculated, but taken as 0.1 eV. The transitions between bands are smeared by 0.1 eV, and their lifetimes, which would smooth peaks and dips, are left out.", "A reflectance is a flat surface's at normal incidence, and the colour is that of its mirror reflection in daylight. They and ε are means over polarisations. The film is free-standing and has that mean ε, and the sunlight is AM1.5G. The sphere is far smaller than the wavelength, and a value for a range is a mean over photon energy. The dip is the lowest clear local minimum from 390 to 750 nm, and its place is only rough.", "The lowest plasmon is taken as the first energy at which ε₁ rises through zero with an ε₂ under 2, or under 5 if that zero is sharp. The strongest peak of energy loss can lie far higher. Over 8 eV ε₁ often grazes zero, so the plasmon can be many eV wide, and another zero could have counted. Its energy hasn't been tested against measurement."], "caution": "The crystal's structure or ground state is in some doubt; see the notes after the results.", "values": {"unscreened_plasma_energy_of_free_electrons_eV": 3.82, "least_unscreened_plasma_energy_over_polarisations_eV": 2.32, "polarisation_of_plasmon_and_onset": "across c", "lowest_plasmon_eV": 11.44, "interband_onset_eV": null, "reflectance_percent": {"450 nm": 34, "550 nm": 44, "633 nm": 39, "650 nm": 37}, "permittivity_at_633_nm": {"ε1": 11, "ε2": 13}, "dip_in_reflectance": {"wavelength_nm": 740, "reflectance_percent": 33}, "interband_ε2": {"0.5 eV": 0.97, "0.75 eV": 4.7, "1 eV": 18, "1.25 eV": 10, "1.5 eV": 8.4, "2 eV": 14, "3 eV": 11, "5 eV": 7.5}, "colour_CIELAB": {"L*": 71, "a*": -6, "b*": 9, "C*": 11}, "sunlight_absorbed_by_an_opaque_piece_percent": 57, "daylight_through_a_10_nm_film_percent": 29, "width_of_hyperbolic_range_eV": 0.22, "absorption_of_a_small_sphere_in_water_um2_per_um3": {"400 to 700 nm": 13, "700 to 1350 nm": 9.0}, "mean_interband_ε2_from_800_to_2500_nm": 9.3}, "structure": {"cell": {"a": 4.322, "c": 5.136}, "sites": [["Ba", "1a", 0, 0, 0], ["Ga", "1d", "1/3", "2/3", 0.5], ["Ge", "1f", "2/3", "1/3", 0.5]], "relaxed_in": "r²SCAN", "starting_structure": "a calculated one from the Materials Project"}, "ground_state": {"method": "r²SCAN", "program": "dft", "energy_above_hull_meV_per_atom": 9, "magnetic_order": "none"}, "notes_on_the_results": {"notes": ["The free electrons' plasma energy is 3.82 eV (4.4 across c and 2.3 along c). The plasmon is given for light polarised across c, where the crystal conducts best. That polarisation's ε₁ first rises through zero at 0.88 eV, but with an ε₂ of 12 that is too damped to count as a plasmon. The lowest zero that is sharp, or has little loss, is the plasmon at 11.44 eV. By axis, the lowest plasmons are: none under 8 eV (a zero at 0.88 eV is too damped) across c and 0.51 eV along c.", "Up to 8 eV, the mean ε₂ of the transitions between bands has local peaks of 18 at 1.0 eV, 17 at 2.2 eV and 15 at 3.3 eV. For light polarised across c, the ε₂ of the transitions between bands is already over 1 at 0.3 eV, the lowest energy that is looked at, so no onset is given. A clear window, in which it stays under 1 just above the plasmon, is looked for only where the plasmon lies under 5 eV.", "At 633 nm, by axis, ε is 14 + 16i across c and 5.7 + 5.5i along c. Depending on the polarisation, it reflects 46% across c and 26% along c, a contrast of 19 points by the unrounded values.", "Between 0.5 and 5 eV, a small sphere of it in water absorbs with its most prominent peak at 2.63 eV, where its cross-section for each volume is 19 μm² per μm³ and ε is 1.6 + 12i for the polarisation that absorbs most. By 5 eV that cross-section has risen further, to 72. The sphere's plasmon needs ε₁ near −3.5 and a small ε₂.", "From 0.55 eV to 0.77 eV the crystal is hyperbolic: ε₁ is negative for one polarisation and positive for another, and in both larger in size than ε₂. The loss matters least at 0.62 eV, where ε is −29 + 8.4i across c and 11 + 3.1i along c. Its lower end is set by the positive ε₁, and just beyond it ε is 3.2 + 3.7i along c. Its upper end is set by the negative ε₁, and just beyond it ε is −6.7 + 7.4i across c.", "The remaining notes are on the crystal's structure and ground state.", "The crystal lies 9 meV per atom above another structure of this formula, one from the Materials Project in space group P6_3/mmc."]}, "run_times": {"this_property": ["r²SCAN single point with independent-particle optics (3 atoms, 900 k-points, 48 bands, k·p interpolation between the k-points): 29 s on 4 vCPUs (AMD EPYC)."]}}